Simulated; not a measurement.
{"formula": "PrFe4Sb12", "space_group": "Im-3", "property": "Mössbauer parameters", "of": {"nucleus": "121Sb"}, "method": {"name": "r²SCAN", "program": "our DFT code", "known_error": "In our tests its isomer shifts missed 16 measured ones by 0.5 mm/s on average, and its quadrupole couplings missed 83 measured ones of various elements, three of them Sb's, by 10% in the median."}, "notes": ["The parameters are for atoms at rest. Velocities are for the γ ray of 37.13 keV. The coupling is eQVzz, for the ground level's tabulated quadrupole moment Q of −543 mb (Stone, IAEA, INDC(NDS)-0833, 2021).", "The hyperfine field rests on the calculated magnetic order, leaves out its orbital and dipolar parts, and isn't given as a value. At Sb in Pd₂MnSb it was 15% too large (Phys. Rev. C 13, OSTI 7362589).", "The isomer shift is against InSb, from the density at the nucleus by a straight line that is fitted to the measured shifts of 16 sites. In our tests that line put InSb itself at +0.47 mm/s, and not at zero. How well it ranks similar crystals hasn't been tested. Any hyperfine field from the 4f moments of Pr is left out.", "Spin–orbit coupling is left out, which can move the gradients at and beside Sb. In our tests it moved some heavy elements' by next to nothing, and Bi's in Bi₂Se₃ by over half.", "The gradients are those of the magnetic state, whose order, uneven filling of the orbitals or slight distortion can give a site a gradient or an asymmetry that the structure's symmetry forbids.", "The remaining notes are on the crystal's structure and ground state.", "Pr is calculated as trivalent, with its 4f electrons held in the core, so their moment and levels are left out. Its PAW file is pslibrary's, regenerated with an added f projector that was set by agreement with VASP.", "r²SCAN puts the magnetic metals Cr, Fe and Co too low in energy beside many of their compounds, so one that has been made can seem unstable, most of all where that element is among its competing phases.", "The ground state's values with spin–orbit coupling are our DFT code's without it, plus the changes that VASP finds in r²SCAN, since our DFT code can't add it with our PAW files that hold 4f electrons in the core.", "r²SCAN can give a metal moments that are too large, or that the real one lacks, and can choose the wrong order."], "values": {"sites": {"Sb": {"isomer_shift_mm_per_s": -0.61, "quadrupole_coupling_mm_per_s": 7.7, "Vzz_1e21_V_per_m2": -17.6, "asymmetry": 0.45, "Vzz_axis": "along ⟨100⟩", "contact_hyperfine_field_T": null}}}, "structure": {"cell": {"a": 9.18}, "sites": [["Pr", "2a", 0, 0, 0], ["Fe", "8c", 0.25, 0.25, 0.25], ["Sb", "24g", 0, 0.1608, 0.3358]], "relaxed_in": "r²SCAN", "starting_structure": "a calculated one from the Materials Project"}, "ground_state": {"method": "r²SCAN", "program": "our DFT code", "energy_above_hull_meV_per_atom": 60, "magnetic_order_without_4f_moments": "antiferromagnetic"}, "notes_on_the_results": {"notes": ["At Sb the calculation gives a contact hyperfine field of zero.", "By Löwdin's projections, Sb's valence shell holds 1.70 s and 3.35 p electrons, of which the p orbital along the axis of Vzz holds 1.21 electrons, and the two across it 1.07 each on average. These counts move charge from anions to cations, so they compare only between sites with like neighbours, and to about 0.03 electron. In our tests an imbalance of under 0.2 electron followed the gradient poorly. In a few test crystals an s electron was worth about −19 mm/s of shift, and a p electron +1."]}, "run_times": {"this_property": ["Our DFT code, r²SCAN single point with electric field gradients, 2 runs (34 atoms, spin-polarised): 59 s (128 k-points) and 82 s (5×5×5 k-mesh) on 16 vCPUs (AMD EPYC).", "Our DFT code, r²SCAN single point (34 atoms, 128 k-points, spin-polarised): 1.9 min on 16 vCPUs (AMD EPYC).", "Together these used 68 vCPU-minutes."]}}